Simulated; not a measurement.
{"step": "Al(CH3)(Cp)* → Al(CH3)* + (Cp)*", "abbreviations": {"Cp": "cyclopentadienyl, C5H5"}, "face": "NiAl(100)", "about": "Part of a network of reactions for the thermal atomic layer deposition of NiAl on itself. The slab was cut from the crystal at rev-vdW-DF2's lattice (a = 2.881 Å), and is 8.6 Å thick, with its lowest 57% of atoms held and Al outermost. In rev-vdW-DF2 its surface energy is 26% above that of the lowest face that was tried, (110), at chemical potentials midway between those of the film's equilibria with its two neighbouring solids. In rev-vdW-DF2's tests of this slab with Cl, CO and an adatom, a finer k-mesh than the energies' moved an energy of adsorption by up to 0.02 eV (1.4%), a wider cell (where the site was the same) by 0.007 eV (0.4%), and more held layers by 0.03 eV (1.9%), where the percentages are of those energies' mean size.", "method": "Plane-wave PAW DFT in our DFT code. rev-vdW-DF2 made the structures and vibrations, from starts that learned potentials proposed, and r²SCAN+rVV10, optB88-vdW and RPBE are single points on those structures. optB88-vdW is close kin to rev-vdW-DF2, so their agreement shows little, and RPBE has no dispersion, so it binds large fragments too weakly. A star marks what is adsorbed. Each fragment is alone in its cell on a clean face, where a film that grows is crowded and rough. Energies are electronic, with no zero-point energy unless they say so. The slab is Al48Ni36, with its lowest 48 atoms held, in a cell of 1.00 nm² by 27.5 Å, with a dipole correction. Its k-mesh is 2×2 shifted for structures and 3×3 shifted for energies, which are extrapolated from a Gaussian smearing of 0.2 eV. Each energy had a search for lower electronic states. rev-vdW-DF2's also tested for a magnet, and the other methods have spin only where it found one. Wavenumbers are with the slab held still, so by the reduced mass the stretch of a bond to one of its atoms is too low, by up to about half where that atom is much the lighter. Reactants and products are each at their lowest found, and apart, from runs that aren't among those timed here. Atoms count as bonded within 1.22 times the sum of their covalent radii plus 0.1 Å, and hollows of different stacking aren't told apart.", "search": "The learned potential PET-MAD began 32 scans, and refined the lowest, which it also tried at 24 other places. Another learned potential climbed from 32 copies of the lowest tops. DFT tried 3 of the lowest paths, and a lower one may exist. Moves between sites and conformers are taken to be faster than the step. One calculator jumped between all these structures, which is the likely cause of any warning on its trajectory's energy.", "known_errors": ["Against 15 barriers of small molecules on Ru, Rh, Ir and NiAl, derived from measurements (three are those of functionals that match molecular beams, one of them RPBE), the mean absolute error was 0.41 eV (46% of the mean size) in rev-vdW-DF2, 0.50 (55%) in r²SCAN+rVV10, 0.35 (39%) in optB88-vdW and 0.16 (18%) in RPBE. On average rev-vdW-DF2 put the 7 from the gas 0.56 eV (77%) too low, the 5 splittings on the surface 0.29 eV (31%) too low and the 3 recombinations 0.28 eV (22%) too high. In rev-vdW-DF2, 29 differences between them of over 0.2 eV (0.87 on average) were 58% off, and 86% had the right sign. So rev-vdW-DF2 missed our pass mark (0.2 eV and 25%, with differences under 50% off and 85% right in sign). RPBE met it. Trends between faces are barely tested. No measured case had a halogen, a precursor or a large ligand, or was on Mo or a silicide.", "In all 26 whole reactions that were checked against tabulated enthalpies (of metal halides, carbonyls and RuO₄), all four methods put the way from the gaseous precursor to the film too far uphill, by a mean 1.6 to 1.9 eV a molecule (47% to 57% of the mean size). Their spread doesn't show this error, and how it's shared among the steps is unknown.", "A random 162 steps were searched again on PET-MAD alone, about three times as hard and from another seed. In rev-vdW-DF2 its top was over 0.1 eV lower (about 14% of a typical barrier) in 24, and that much higher in 11. Only 10 of the lower ones were converged saddles that lead to the products, and those were at most 0.5 eV lower.", "As a test of the program alone, VASP made r²SCAN+rVV10 single points on the same structures for 1099 steps of smaller fragments without spin. Its barriers differed from our DFT code's by a mean 0.004 eV (0.6% of their mean size), and by at most 0.03."], "outcome": "On the lowest proposed path DFT found no saddle, and its start relaxed straight to the products. The top is no stationary point: DFT relaxed it with its reacting coordinates held where PET-MAD's path was highest, and with springs on any other bond within the adsorbate that was about to part.", "top_above_the_reactants_eV": {"r²SCAN+rVV10": -0.1, "optB88-vdW": 0.15, "RPBE": 0.11}, "reaction_energy_eV": {"rev-vdW-DF2": -1.12, "r²SCAN+rVV10": -1.31, "optB88-vdW": -1.08, "RPBE": -1.32, "range": "0.24 eV, 20% of their mean size (0.23 eV without RPBE)", "signs": "agree"}, "rates": {"about": "By transition-state theory, at kT/h over the highest in free energy of the top and the two sides, with no tunnelling, diffusion or count of equivalent paths. Where two fragments meet, a constant is per site, and is to be multiplied by both coverages. The adsorbate's atoms vibrate harmonically on a rigid slab, with imaginary modes and those under 50 cm⁻¹ raised to that, which understates the entropy of what is loosely bound.", "°C": [200, 300, 400], "forward": {"rev-vdW-DF2_zero_point_change_to_the_top_eV": 0.02, "rev-vdW-DF2_prefactor_over_the_top_at_300_°C_per_s": "1.3e+13", "log10_rate_constant_per_s": {"rev-vdW-DF2": [12.1, 12.3, 12.4], "r²SCAN+rVV10": [13.0, 13.1, 13.1], "optB88-vdW": [11.2, 11.6, 11.9], "RPBE": [11.7, 12.0, 12.2], "range": [1.8, 1.5, 1.2], "range_without_RPBE": [1.8, 1.5, 1.2]}}, "backward": {"rev-vdW-DF2_zero_point_change_to_the_top_eV": -0.02, "rev-vdW-DF2_prefactor_over_the_top_at_300_°C_per_s": "2.3e+12", "log10_rate_constant_per_s": {"rev-vdW-DF2": [-0.2, 2.0, 3.6], "r²SCAN+rVV10": [-1.3, 1.2, 2.9], "optB88-vdW": [-0.6, 1.7, 3.3], "RPBE": [-2.7, 0.0, 1.8], "range": [2.5, 2.0, 1.8], "range_without_RPBE": [1.1, 0.8, 0.7]}}}, "in_rev-vdW-DF2": {"apart": {"Al(CH3)(Cp)*": "Al to 2 Al; C to 1 Al (×4)", "Al(CH3)*": "Al to 4 Al", "(Cp)*": "C to 1 Al (×5)"}, "along_the_path": {"top": {"eV_against_the_top_on_the_structures_mesh": 0.0, "parting_Al1–C14_Å": 2.56, "bonded": "Al to 4 Al; C to 1 Al (×4)"}, "after": {"eV_against_the_top_on_the_structures_mesh": -1.09, "parting_Al1–C14_Å": 4.83, "bonded": "Al to 4 Al; C to 1 Al (×5)"}}, "at_the_top": {"bonds_to_the_slab_Å": {"Al1–Al(s)": [2.59, 2.61, 3.11, 3.13], "C6–Al(s)": [2.06], "C8–Al(s)": [2.07], "C12–Al(s)": [2.42], "C14–Al(s)": [2.08]}, "own_bonds_Å": {"Al1–C2": 1.98, "C6–C8": 1.57, "C8–C10": 1.46, "C10–C12": 1.38, "C6–C14": 1.59, "C12–C14": 1.51}, "bader_charge_e": -2.06, "bader_charges_e": {"Al1": 0.83, "C2": -0.7, "C6": -0.65, "C8": -0.53, "C10": -0.13, "C12": -0.28, "C14": -0.68}, "work_function_eV": {"clean": 4.22, "with_it": 3.91}, "largest_move_of_a_slab_atom_Å": 0.13, "wavenumbers_cm-1": "42 56 78 100 113 128 161 191 212 242 303 385 511 547 602 626 644 669 724 772 796 797 878 895 928 971 993 1032 1065 1160 1171 1212 1225 1304 1396 1397 1460 2856 2912 2930 2973 3004 3011 3065 3085", "structure_Å": "Al1 0.00 0.00 2.01; C2 -0.18 0.02 3.98; H3 0.73 -0.33 4.49; H4 -0.45 1.00 4.39; H5 -1.00 -0.68 4.23; C6 0.78 2.65 1.89; H7 0.13 2.54 2.78; C8 1.45 4.07 1.94; H9 0.96 4.80 2.59; C10 2.85 3.81 2.27; H11 3.56 4.60 2.55; C12 3.20 2.48 2.17; H13 4.16 2.07 2.47; C14 1.98 1.62 1.94; H15 1.94 0.93 2.81; Al(s) -0.13 2.44 0.05; Al(s) 2.26 0.82 0.04; Al(s) -1.71 0.09 0.04; Al(s) 0.71 -1.56 0.07; Al(s) 1.48 4.83 0.02; Al(s) 3.87 3.22 -0.03"}}, "notes": ["Another path has a saddle in rev-vdW-DF2, at +0.27 eV from this top.", "In r²SCAN+rVV10 the top lies below the reactants or the products, so the barrier is only the rise to the higher of those."], "doubts": ["Some of these results are doubtful; see the notes after them."], "notes_on_the_results": {"doubts": ["Al(CH3)(Cp)* has a ring that lies on the slab, and holds its Al by only one carbon, so it's well on the way to splitting."]}, "run_times": ["a search for a fragment's poses with the learned potential PET-MAD (99 atoms): 631 s on 16 vCPUs (Intel Xeon).", "a search for a step's saddles with the learned potential PET-MAD (99 atoms): 600 s on 16 vCPUs (AMD EPYC).", "rev-vdW-DF2 search for a saddle and its ends in our DFT code, with the learned potential PET-MAD choosing the steps, 2 runs (99 atoms): 364 to 972 s each on 16 vCPUs (AMD EPYC).", "rev-vdW-DF2 relaxation of a slab in our DFT code (84 atoms): 53 s on 16 vCPUs (Intel Xeon).", "rev-vdW-DF2 single point on a slab in our DFT code, with a search for lower electronic states, 3 runs (84 to 99 atoms): 37 to 367 s each on 16 vCPUs (AMD EPYC, Intel Xeon).", "r²SCAN+rVV10 single point on a slab in our DFT code, with a search for lower electronic states, 2 runs (84 to 99 atoms): 130 to 197 s each on 16 vCPUs (AMD EPYC).", "optB88-vdW single point on a slab in our DFT code, with a search for lower electronic states, 2 runs (84 to 99 atoms): 70 to 73 s each on 16 vCPUs (Intel Xeon).", "RPBE single point on a slab in our DFT code, with a search for lower electronic states, 2 runs (84 to 99 atoms): 44 to 68 s each on 16 vCPUs (Intel Xeon).", "searches for saddles and their ends with a learned potential, and not DFT (99 atoms): 20 s on one shared H100.", "rev-vdW-DF2 force constants of an adsorbate by finite differences in our DFT code, 3 runs (99 atoms): 401 to 2,737 s each on 16 vCPUs (AMD EPYC, Intel Xeon)."]}